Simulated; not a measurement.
{"film": "amorphous In–Ga–Zn oxide (In:Ga:Zn = 1:3:6)", "defect": "a proton", "series": "Protons in whole cells of amorphous In–Ga–Zn oxides, from film to film", "method": "Plane-wave PAW DFT in our DFT code, at the one k-point (¼, ¼, ¼) and at the film's own fixed lattice. r²SCAN found the structures, with the middle of a smooth cutoff at 330 eV in the searches and then at 540 eV. HSE06, DD-PBE0 and HISS are single points at those structures, at 510 eV. DD-PBE0 has 1/ε∞ = 0.288 of exact exchange, by the film's calculated ε∞, and HISS is a double range-separated hybrid. An even number of electrons was relaxed without spin, and then tested for a lower magnetic state in r²SCAN, but not in the hybrids. \"HSE06, relaxed\" has each structure converged again in HSE06. The search alone was at the k-point (½, ½, ½). A site is named by the metals about its O in the perfect film. The proton was relaxed from three starts on every O, and from more on the lower ones, with no anneal of the film. The hydride was relaxed in holes throughout the cell, and again about the lowest. A minimum or a hop wasn't kept if its atoms that move over 0.5 Å are 20 or more, and form a chain across the cell, and so join their own images. A glass can relax for good when it's disturbed. So at low or limiting minima the defect was undone and the film relaxed, and any gain of over 0.05 eV was added back there, and at each minimum that is nearer to that film than to the first. That test can miss a gain, so a low site may still owe some of its depth to one. It can also find a gain that a form hadn't taken, which puts that form too high. At −1, H was also searched throughout the cell as a hydroxyl beside two electrons that metals trap, mostly by drawing two metals together as the O between them made way. That search was at (¼, ¼, ¼), and passed over any form whose undoing left the glass itself lower. Each such form has its own correction for images. It had no hops, so how fast it arises is unknown. The table's energies are r²SCAN single points at 540 eV on the search's structures. An O's lowest minimum may also be one that the search for hops came upon, and the low sites were searched hardest. The cell's lowest were relaxed again at 540 eV. A linear fit of ours, of the hybrids' energies to interatomic distances, then picked any further minima of charge +1 that a hybrid might put under the lowest, and up to three of those were converged too. One was passed over if it lay in another relaxed film, or if its own or a neighbour's undoing showed a gain in r²SCAN, or by that fit one of over half its depth in a hybrid. No value is the fit's. A formation energy has the Fermi level at the same method's conduction edge, with the atoms at rest, counts O from ½O₂ and H from ½H₂, and has Kumagai and Oba's correction for a charge's images, as the mean over the cell's converged structures at that charge. The level is the Fermi level at which the lowest forms that were found at the two charges tie, wherever they lie in the cell. It's counted from that edge, so one in the gap is negative. Lengths, charges and harmonic wavenumbers are r²SCAN's. In, Ga and Zn count as bonded to O within 2.65, 2.35 and 2.5 Å, and to H within 2.45, 2.2 and 2.25. A bond to O is broken or made if it passes that by 0.15 Å on both sides.", "film's_making": "The film is modelled by 8 cubic, periodic and stoichiometric cells of 154 atoms, with no surface and no hydrogen of their own. A learned potential cooled each from a melt, at 10 K/ps from 1,900 to 700 K, at no pressure. r²SCAN relaxed the cells to zero pressure, though a cube keeps a shear stress of about 1 GPa, and aged them: it put a vacancy (neutral, and +2) or a proton at each O, or a hydride beside each metal atom, relaxed, undid that and relaxed again, and kept any form that was over 0.04 eV lower with no O–O or metal–metal bond. A wider search can still find lower ones. A sputtered or ALD film isn't made so, and its structure may differ.", "known_errors": "In six cells of different compositions, r²SCAN's search for the proton went on with more starts at every O and about 70% more hops, which lowered the lowest site in one, by 0.06 eV. An anneal by a learned potential, of 32 ps at up to 900 K, then led to a deeper site in two, by 0.12 and 0.18 eV (9 and 15% of the long-range barrier), or in all six, by up to 0.5, if changes that span the cell count. None of those cells was of lowered density. Some of a site's depth in a hybrid may be a gain of the film's that r²SCAN lacks. The remaining tests were of defects at single sites in such films. Forms in five compositions were relaxed again in cells eight times as large, in r²SCAN at the lower cutoff and with no new search. Some bare vacancies then gave their electrons to the band, and fell by 0.4 to 1.5 eV (30% of r²SCAN's gap or more), so the small cell can hold forms that a film wouldn't. They were all three neutral ones whose filled level lay within 0.3 eV of the conduction edge, three of 13 from there to 0.7, and seven of nine at +1 within 0.6, but none of 13 deeper forms. With electrons kept at the defect, 39 levels moved by 0.05 eV (root mean square; 4% of that gap), and 81 formation energies by 0.06, but 20 others, in which more than five atoms move over 0.5 Å, by 0.18 (15%). At the same structures, 16 r²SCAN levels differed in VASP by 0.04 eV, and 40 formation energies by 0.07 (root mean squares; 3 and 5% of the gap). From each method's conduction edge, 29 levels lay on average 0.57 eV higher in r²SCAN than in the RPA with G₀W₀'s edge, and 0.40 higher in HSE06 (19 and 14% of G₀W₀'s gap). DD-PBE0's and HISS's differed from the RPA's by 2 and 5% of it (root mean squares), though their gaps are 17% wider. Those tests were made before the hydroxyl was searched at −1. With about twice the starts its energy stayed within 0.05 eV at 17 of 24 sites, fell at six, by up to 0.3 eV (about 25% of r²SCAN's gap), and rose at one, by 0.4. A site then also starts from the whole cell's other minima, which lowered about one in eight, by a median of 0.3 eV and up to 1.2. Others may be missed by as much. In cells eight times as large, 20 forms with two electrons trapped beside one H were relaxed again too. Five of the nine whose filled level lay over r²SCAN's conduction edge or within 0.3 eV of it gave them to the band, but none of 11 deeper ones. With their electrons kept, their levels moved by 0.05 eV (root mean square; 3% of r²SCAN's gap). With the hydroxyl, 13 r²SCAN levels differed in VASP by 0.02 eV (2% of the gap), and 11 lay on average 0.57 eV over the RPA's, HSE06's 0.36 over, DD-PBE0's 0.04 under and HISS's 0.06 over (19, 12, 1 and 2% of G₀W₀'s gap). The correction for images puts its whole charge at the H, which by a model of two point charges lowers its level by about 0.02 eV.", "lab_check": "We found no measured thermodynamic level or formation energy of this defect in an amorphous film, so those and their trends with composition are unchecked. r²SCAN and HSE06 make H a shallow donor in crystalline ZnO, In₂O₃ and β-Ga₂O₃, as H or muonium is observed to be, while DD-PBE0 and HISS put its (+1/−1) level 0.3 eV under β-Ga₂O₃'s conduction edge. In dense amorphous InGaZnO₄ each method makes the lowest H⁺ stabler than the lowest H⁻ up to the conduction edge, in all eight cells, and in HSE06 no neutral atom was stable at any of 58 sites, as measured carriers and muons imply. A hydroxyl beside two trapped electrons, which was searched after that check, is stabler than the cell's lowest H⁺ at the edge in one of them in DD-PBE0 and HISS, and in none in r²SCAN or HSE06. With no bar set, H⁻'s filled level there (at the 50 or so sites where it stood out from the valence band) was on average 27% shallower in HSE06 than a measured state that grows with H but may be OH's, and 3 to 6% deeper in HISS and DD-PBE0. Five of hydrogen's harmonic wavenumbers in crystalline ZnO and In₂O₃ were 5.3% from measured ones in r²SCAN (root mean square, with the stretches' anharmonicity taken out), which just misses our bar of 5%. HSE06's gap of amorphous InGaZnO₄ is 21% under measured ones, and DD-PBE0's and HISS's are 8 to 9% over.", "cell": {"name": "cell 8", "atoms": "In7 Ga21 Zn42 O84", "side_Å": 12.48, "film's_density_g/cm³": 5.44, "defects_per_cm³": "5e+20"}, "table_in_r²SCAN": {"columns": "the O and its metals; and at its lowest minimum, H's distances to that O and to the next in Å, the furthest move of an atom of the film in Å, and the energy. Energies are in eV, over the table's lowest.", "rows": ["70 InZn3 0.967 2.61 0.9 1.27", "71 Ga2Zn2 0.975 2.30 1.1 0.92", "72 Zn4 0.982 1.90 1.3 1.20", "73 GaZn2 0.976 2.15 1.2 0.78", "74 GaZn3 1.009 1.70 1.1 0.90", "75 Ga2Zn2 0.970 2.52 0.9 1.35", "77 Ga2Zn 1.022 1.62 0.6 1.21", "78 GaZn3 0.988 1.79 0.5 1.15", "79 GaZn3 0.974 2.04 1.0 1.43", "80 InZn3 0.970 2.56 1.0 0.59", "81 GaZn3 0.988 1.76 0.8 0.88", "82 InGa2Zn 0.977 2.16 1.2 0.83", "83 GaZn2 0.989 1.77 0.9 0.94", "84 GaZn3 0.964 2.13 0.9 0.66", "85 Zn4 0.980 2.02 1.2 0.46", "86 Ga2Zn2 0.982 2.37 0.5 2.33", "87 Zn4 0.970 2.39 1.4 0.50", "88 GaZn2 0.996 1.81 0.3 1.11", "89 Ga2Zn 0.984 2.08 0.9 0.82", "90 InZn2 0.972 2.51 0.7 0.53", "91 Ga2Zn 0.981 2.19 0.6 1.58", "92 Ga3 0.988 1.91 0.5 1.48", "93 InZn3 1.010 1.63 0.6 0.58", "94 In3 1.006 1.63 0.9 0.40", "95 Ga2Zn2 0.990 1.87 0.6 1.37", "96 Ga2Zn 1.014 1.57 1.9 0.76", "97 InGaZn2 1.004 1.77 0.8 1.82", "98 InZn3 0.966 2.25 1.2 0.99", "99 GaZn2 0.999 1.78 0.6 1.00", "100 Zn3 0.978 2.07 1.1 0.25", "101 InGaZn 1.011 1.64 0.3 0.63", "102 InGaZn 1.060 1.46 0.8 0.72", "103 Ga2Zn 1.012 1.57 0.5 1.17", "104 InZn3 1.005 1.66 0.7 0.42", "105 InZn3 0.968 2.65 1.2 1.06", "106 GaZn2 0.998 1.62 1.3 0.40", "107 InGa2 0.973 2.40 0.3 1.09", "108 GaZn2 0.985 1.83 1.7 0.27", "109 InZn2 0.987 1.86 0.3 0.00", "110 GaZn3 0.975 2.40 1.6 1.37", "111 InZn3 1.014 1.58 1.3 0.75", "112 InZn2 0.996 1.79 0.5 0.72", "113 Ga2Zn 0.985 1.94 1.3 0.65", "114 Zn4 0.967 2.57 1.4 0.87", "115 Zn4 1.012 1.56 2.6 0.27", "117 Zn4 1.025 1.55 0.8 1.09", "118 In2Zn 0.986 1.99 0.5 1.14", "119 GaZn3 1.033 1.57 0.5 0.84", "120 GaZn2 0.989 1.76 0.7 0.30", "121 Ga2Zn 1.021 1.68 0.5 0.99", "122 InGaZn2 0.976 1.85 0.9 0.66", "124 Zn3 0.996 1.77 1.3 0.75", "125 InGaZn 1.006 1.64 0.7 0.85", "126 GaZn2 0.985 1.99 0.5 1.12", "127 GaZn3 0.997 1.74 0.7 1.45", "128 In2Zn2 0.977 2.27 1.0 0.72", "129 Ga2Zn 0.989 2.01 0.5 1.52", "131 InGaZn2 0.979 2.24 1.0 0.86", "132 GaZn3 0.978 2.11 0.8 1.24", "133 In2Ga 0.978 2.14 0.5 0.52", "134 GaZn3 0.996 1.79 1.4 0.44", "135 Ga3 0.981 2.21 0.7 1.13", "136 InGaZn 0.979 1.97 0.6 0.74", "137 InGaZn 0.977 2.21 2.0 1.07", "138 InGa2 0.976 2.45 0.2 1.35", "139 GaZn2 0.987 1.87 0.5 0.32", "140 GaZn3 0.998 1.80 0.5 1.15", "141 InGaZn2 1.031 1.50 0.4 1.39", "142 In2Zn2 1.023 1.56 1.4 0.29", "143 Ga2Zn 1.012 1.68 1.4 0.80", "144 GaZn3 0.969 2.16 1.3 1.12", "145 InZn2 0.982 1.84 0.5 0.15", "146 Ga2Zn 0.976 2.32 0.3 1.67", "147 Ga2Zn 0.995 1.88 0.6 1.09", "148 InGaZn 0.974 2.01 0.8 0.65", "149 Zn3 0.991 1.77 0.8 0.29", "150 InGaZn2 1.005 1.60 0.7 1.26", "151 GaZn2 1.012 1.60 1.1 0.52", "152 GaZn2 1.011 1.60 0.7 0.56", "153 Ga2Zn 1.051 1.45 0.4 0.90"], "mean_eV": 0.89, "standard_deviation_eV": 0.42, "mean_by_metals_eV": {"InZn2": "0.35 at 4 sites", "Zn3": "0.43 at 3 sites", "GaZn2": "0.67 at 11 sites", "Zn4": "0.73 at 6 sites", "InGaZn": "0.78 at 6 sites", "InZn3": "0.81 at 7 sites", "GaZn3": "1.05 at 12 sites", "Ga2Zn": "1.10 at 12 sites", "InGaZn2": "1.20 at 5 sites", "Ga2Zn2": "1.49 at 4 sites"}}, "O_on_which_no_minimum_was_kept": {"Ga2Zn": 2, "GaZn2": 2}, "cell's_gap_eV": {"r²SCAN": 1.4, "HSE06": 2.58, "DD-PBE0": 3.66, "HISS": 3.5, "HSE06, relaxed": 2.62}, "lowest_at_charge_+1": [{"site": "O 109 (InZn2)", "its_metals_in_the_perfect_film_(and_how_many_O_each_has)": "Zn at 1.90 Å (4 O), Zn at 1.97 Å (4 O), In at 2.11 Å (6 O)", "hydrogen_is": "a hydroxyl", "hydrogen": [{"nearest_O_Å": 0.987, "next_O_Å": 1.86, "between_those_O_Å": 2.83, "nearest_O's_metals": "Zn at 2.03 Å (5 O), Zn at 2.17 Å (4 O), In at 2.28 Å (6 O)", "Bader_charge_e": 0.61}], "H's_wavenumbers_cm⁻¹": [3318, 1076, 955], "film's_change": {"furthest_move": "O by 0.30 Å"}, "atoms_within_3.5_Å_xyz": "H 0.00 0.00 0.00; O 0.64 -0.66 -0.38; O -0.91 1.36 0.88; Zn 0.59 -2.28 0.84; Zn 0.30 -0.33 -2.50; In 2.54 0.58 -0.60; Zn -1.01 0.29 2.55; Ga 0.58 2.37 1.50; O -0.47 -1.51 2.44; O -1.57 -0.41 -2.53; Zn -2.09 -1.74 -1.35; O 1.95 2.35 0.32; O 1.52 1.15 -2.59; O 0.65 1.22 2.93; Ga -2.50 2.22 0.50", "formation_energy_eV": {"r²SCAN": -1.08, "HSE06": -0.85, "DD-PBE0": -0.41, "HISS": -0.5, "HSE06, relaxed": -0.83}}, {"site": "O 109 (InZn2)", "its_metals_in_the_perfect_film_(and_how_many_O_each_has)": "Zn at 1.90 Å (4 O), Zn at 1.97 Å (4 O), In at 2.11 Å (6 O)", "hydrogen_is": "a hydroxyl", "hydrogen": [{"nearest_O_Å": 0.988, "next_O_Å": 1.84, "between_those_O_Å": 2.82, "nearest_O's_metals": "Zn at 2.03 Å (5 O), Zn at 2.18 Å (4 O), In at 2.29 Å (6 O)", "Bader_charge_e": 0.61}], "H's_wavenumbers_cm⁻¹": [3297, 1082, 963], "film's_change": {"furthest_move": "O by 0.49 Å", "bonds_broken": "1 Zn–O"}, "atoms_within_3.5_Å_xyz": "H 0.00 0.00 0.00; O 0.63 -0.66 -0.38; O -0.91 1.34 0.88; Zn 0.58 -2.29 0.83; Zn 0.29 -0.32 -2.51; In 2.54 0.58 -0.61; Zn -1.02 0.28 2.56; Ga 0.57 2.37 1.50; O -0.49 -1.52 2.44; O -1.58 -0.41 -2.54; Zn -2.10 -1.72 -1.35; O 1.94 2.34 0.32; O 1.52 1.14 -2.60; O 0.64 1.23 2.94; Ga -2.49 2.20 0.50", "formation_energy_eV": {"r²SCAN": -1.06, "HSE06": -0.85, "DD-PBE0": -0.41, "HISS": -0.52, "HSE06, relaxed": -0.83}}], "lowest_H⁻_at_charge_−1,_from_139_starts": [{"hydrogen_is": "H on metal", "hydrogen": [{"nearest_O_Å": 2.601, "its_metals": "Zn at 1.75 Å (4 O), Zn at 1.78 Å (4 O)", "Bader_charge_e": -0.48}], "H's_wavenumbers_cm⁻¹": [1393, 798, 633], "film's_change": {"furthest_move": "Zn by 0.40 Å"}, "atoms_within_3.5_Å_xyz": "H 0.00 0.00 0.00; Zn -1.17 -0.12 -1.30; Zn 1.67 0.55 0.27; Zn 0.88 -2.18 -0.27; O -0.13 -1.71 -1.96; O 1.11 1.03 2.18; O 2.48 -1.19 0.29; O -2.73 0.48 -0.17; Zn -0.61 0.27 2.77; O 1.86 1.87 -1.23; O -0.90 1.57 -2.31; Ga 0.30 2.71 -1.59; Zn -2.13 2.32 0.40; O -0.44 3.18 0.02; O -2.04 -0.94 2.32; O 0.09 -3.03 1.31; O -1.43 2.09 2.32", "formation_energy_eV": {"r²SCAN": 0.62, "HSE06": 0.45, "DD-PBE0": -0.01, "HISS": 0.11, "HSE06, relaxed": 0.43}}, {"hydrogen_is": "H on metal", "hydrogen": [{"nearest_O_Å": 2.572, "its_metals": "Zn at 1.79 Å (3 O), Zn at 1.81 Å (4 O), Zn at 1.86 Å (3 O)", "Bader_charge_e": -0.46}], "H's_wavenumbers_cm⁻¹": [1265, 1004, 744], "film's_change": {"furthest_move": "O by 0.59 Å", "move_over_0.5_Å": "1 O", "bonds_broken": "1 Zn–O", "bonds_made": "2 Zn–O"}, "atoms_within_3.5_Å_xyz": "H 0.00 0.00 0.00; Zn 0.35 0.00 -1.76; Zn -1.79 0.27 -0.06; Zn 0.74 0.40 1.66; O -1.62 -0.75 -1.85; O 1.67 -1.28 1.55; O -1.37 2.24 0.06; O 1.45 2.03 1.03; O -2.46 -0.76 1.47; O 0.23 1.84 -2.32; O -0.14 -3.04 -0.52; In 0.54 2.99 -0.55; O 1.41 -1.41 -2.43; Ga -1.62 -2.56 -1.49", "formation_energy_eV": {"r²SCAN": 0.71, "HSE06": 0.5, "DD-PBE0": 0.03, "HISS": 0.16, "HSE06, relaxed": 0.48}}], "level_(+1/−1)_with_H⁻_alone_at_−1,_from_the_conduction_edge_eV": {"r²SCAN": 0.85, "HSE06": 0.65, "DD-PBE0": 0.2, "HISS": 0.31, "HSE06, relaxed": 0.63}, "methods_agree_on_its_sign": true, "lowest_hydroxyls_beside_two_trapped_electrons_at_charge_−1,_from_396_starts": [{"hydrogen_is": "a hydroxyl", "hydrogen": [{"nearest_O_Å": 1.0, "next_O_Å": 1.6, "between_those_O_Å": 2.59, "nearest_O's_metals": "In at 2.06 Å (5 O), In at 2.18 Å (4 O)", "Bader_charge_e": 0.62}], "trapped_electrons": {"of_the_highest_filled_level": "In with 4 O has 18% (and gains 0.59 e), In with 4 O has 16% (and gains 0.50 e)", "closest_of_those_metals": "In–In at 2.87 Å, against 3.22 in the perfect film"}, "H's_wavenumbers_cm⁻¹": [2986, 1225, 812], "film's_change": {"furthest_move": "O by 2.15 Å", "move_over_0.5_Å": "2 O and 1 Zn", "bonds_broken": "3 In–O", "bonds_made": "1 In–O and 2 Zn–O"}, "atoms_within_3.5_Å_xyz": "H 0.00 0.00 0.00; O -0.47 -0.06 0.88; O 0.62 0.23 -1.45; In 0.16 1.51 2.05; Ga 0.69 -1.55 -1.95; Zn 2.25 1.11 -0.71; O 2.17 1.06 1.28; O 0.62 -2.63 -0.45; In -2.22 -1.36 0.92; Zn -0.78 1.05 -2.45; O -1.08 2.85 0.95; O -2.07 1.98 -1.45; Ga -2.58 1.95 0.28; Zn 2.16 -0.57 2.56; O -3.09 0.58 1.41; O 3.14 -1.46 -0.02; O -3.15 -1.13 -0.94", "formation_energy_eV": {"r²SCAN": 0.52, "HSE06": 0.22, "DD-PBE0": -0.2, "HISS": -0.01, "HSE06, relaxed": 0.2}, "notes": ["The film doesn't go back once this form is undone, but in r²SCAN stays 1.49 eV over where it began, which could hide a gain of its own."]}, {"hydrogen_is": "a hydroxyl", "hydrogen": [{"nearest_O_Å": 1.007, "next_O_Å": 1.62, "between_those_O_Å": 2.58, "nearest_O's_metals": "Zn at 1.97 Å (4 O), Zn at 2.04 Å (3 O), Zn at 2.08 Å (4 O)", "Bader_charge_e": 0.62}], "trapped_electrons": {"of_the_highest_filled_level": "Zn with 3 O has 17% (and gains 0.41 e), Zn with 3 O has 14% (and gains 0.34 e), In with 4 O has 10% (and gains 0.35 e)", "closest_of_those_metals": "Zn–Zn at 2.53 Å, against 3.08 in the perfect film"}, "H's_wavenumbers_cm⁻¹": [2899, 1132, 1010], "film's_change": {"furthest_move": "O by 1.82 Å", "move_over_0.5_Å": "2 O", "bonds_broken": "1 In–O and 2 Zn–O", "bonds_made": "2 Zn–O"}, "atoms_within_3.5_Å_xyz": "H 0.00 0.00 0.00; O 0.22 -0.98 0.04; O -0.83 1.34 -0.40; Zn -1.65 -1.56 0.01; Zn -0.63 0.75 -2.17; Zn 0.84 -1.68 -1.81; Zn 1.24 -1.62 1.70; Zn 0.32 2.61 0.43; O -2.39 -0.37 1.52; O 2.84 0.82 0.27; Zn -2.51 1.54 0.60; O -0.83 -1.25 -2.64; O 2.65 -1.15 -1.89; O -0.34 -2.21 2.68", "formation_energy_eV": {"r²SCAN": 0.59, "HSE06": 0.32, "DD-PBE0": -0.12, "HISS": 0.05, "HSE06, relaxed": 0.29}}, {"hydrogen_is": "a hydroxyl", "hydrogen": [{"nearest_O_Å": 0.988, "next_O_Å": 1.8, "between_those_O_Å": 2.79, "nearest_O's_metals": "Zn at 2.06 Å (4 O), Zn at 2.06 Å (5 O), Zn at 2.14 Å (4 O)", "Bader_charge_e": 0.61}], "trapped_electrons": {"of_the_highest_filled_level": "In with 3 O has 25% (and gains 0.85 e), Zn with 3 O has 13% (and gains 0.27 e)", "closest_of_those_metals": "In–Zn at 2.79 Å, against 3.40 in the perfect film"}, "H's_wavenumbers_cm⁻¹": [3286, 1068, 922], "film's_change": {"furthest_move": "O by 1.35 Å", "move_over_0.5_Å": "5 O and 1 Zn", "bonds_broken": "3 In–O and 1 Zn–O", "bonds_made": "3 Zn–O"}, "atoms_within_3.5_Å_xyz": "H 0.00 0.00 0.00; O 0.25 -0.84 -0.45; O -0.33 1.53 0.90; Zn -1.45 -1.69 -1.23; Zn 1.08 -2.11 0.96; Zn 0.67 -0.33 -2.48; Zn -0.38 0.52 2.65; O 0.08 -1.33 2.62; Ga 1.32 2.39 1.30; In 3.09 0.20 -0.41; O -2.47 -1.87 0.47; Ga -1.96 2.37 0.69; O -3.08 1.18 -0.06; O 1.42 1.22 2.72; O -1.18 -0.82 -2.98; O 1.81 1.14 -2.75", "formation_energy_eV": {"r²SCAN": 0.57, "HSE06": 0.3, "DD-PBE0": -0.09, "HISS": 0.2, "HSE06, relaxed": 0.27}, "notes": ["The film doesn't go back once this form is undone, but in r²SCAN stays 0.23 eV over where it began, which could hide a gain of its own."]}], "that_level_with_the_lower_of_H⁻_and_a_hydroxyl_beside_two_trapped_electrons_eV": {"r²SCAN": 0.8, "HSE06": 0.54, "DD-PBE0": 0.11, "HISS": 0.26, "HSE06, relaxed": 0.52}, "methods_agree_on_that_one's_sign": true, "notes": ["The defect was undone at 64 minima of charge +1, and the film gained under 0.05 eV at each."], "run_times": ["rough r²SCAN relaxations of a search, in our DFT code, 172 runs (154 to 155 atoms): 134 to 2,421 s each on 4 vCPUs (AMD EPYC, Intel Xeon).", "r²SCAN single points at the search's sites, with the search for lower states, in our DFT code, 4 runs (155 atoms): 32 to 75 s each on one H200.", "r²SCAN relaxation and single point, in our DFT code, 8 runs (154 to 155 atoms): 11 to 17 s each on one H200.", "single points in HSE06, DD-PBE0, HISS, with the search for lower states, in our DFT code, 17 runs (154 to 155 atoms): 34 to 76 s each on one H200.", "HSE06 relaxation and single point, in our DFT code, 8 runs (154 to 155 atoms): 18 to 25 s each on one H200.", "rough r²SCAN relaxations of a search, in our DFT code (154 atoms): 61 s on 8 vCPUs (AMD EPYC).", "single points in r²SCAN, HSE06, DD-PBE0, HISS, with the search for lower states, in our DFT code (154 atoms): 93 s on one H200.", "single points in HSE06, with the search for lower states, in our DFT code (154 atoms): 31 s on one H200.", "r²SCAN relaxation and single point, in our DFT code (155 atoms): 14 s on one H100.", "the whole cell's rough r²SCAN force constants, by finite differences, in our DFT code, 13 runs (155 atoms): 96 to 120 s each on one H200.", "HSE06 relaxation and single point, in our DFT code, 2 runs (155 atoms): 21 to 26 s each on one H100.", "r²SCAN saddle search and single point, in our DFT code, 8 runs (155 atoms): 12 to 15 s each on one H200.", "HSE06 saddle search and single point, in our DFT code, 8 runs (155 atoms): 22 to 34 s each on one H200.", "the molecule H₂ in each method, in our DFT code (2 atoms): 46 s on one H200.", "r²SCAN saddle search and single point, in our DFT code (155 atoms): 326 s on 8 vCPUs (AMD EPYC).", "single points in HSE06, DD-PBE0, HISS, with the search for lower states, in our DFT code, 2 runs (155 atoms): 43 to 44 s each on one H100.", "HSE06 saddle search and single point, in our DFT code (155 atoms): 26 s on one H100.", "the whole cell's rough r²SCAN force constants, by finite differences, in our DFT code (155 atoms): 110 s on one H100.", "r²SCAN relaxation and single point, in our DFT code, 6 runs (154 to 155 atoms): 123 to 371 s each on 8 vCPUs (AMD EPYC, Intel Xeon).", "r²SCAN force constants by finite differences, in our DFT code, 6 runs (155 atoms): 10 to 13 s each on one H200.", "r²SCAN force constants by finite differences, in our DFT code (155 atoms): 10 s on one H100.", "single points in HSE06, DD-PBE0, HISS, with the search for lower states, in our DFT code, 3 runs (155 atoms): 836 to 1,817 s each on 16 vCPUs (Intel Xeon).", "HSE06 relaxation and single point, in our DFT code, 3 runs (155 atoms): 498 to 1,221 s each on 16 vCPUs (Intel Xeon).", "r²SCAN force constants by finite differences, in our DFT code, 3 runs (155 atoms): 754 to 767 s each on 8 vCPUs (Intel Xeon)."]}